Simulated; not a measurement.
{"formula": "Rb2NpO2Cl4", "space_group": "C2/m", "property": "Mössbauer parameters", "of": {"nucleus": "237Np"}, "method": {"name": "r²SCAN", "program": "dft", "known_error": "In our tests its isomer shifts missed 6 measured ones by 6 mm/s on average, of a range of 92."}, "notes": ["The parameters are for atoms at rest. They are calculated with harder PAW data than usual. Velocities are for the γ ray of 59.54 keV. They are calculated without the U, on the structure and in the magnetic order that r²SCAN+U gave. The coupling is eQVzz, for the ground level's tabulated quadrupole moment Q of +3886 mb (Stone, IAEA, INDC(NDS)-0833, 2021).", "The isomer shift is against NpAl₂, from the density at the nucleus by a straight line that is fitted to the measured shifts of 6 sites. So few sites, of which only one is in a metal, make the known error itself unsure. The one of Np(VI) was missed by 16 mm/s when it was left out of the fit. We haven't compared this nucleus's calculated couplings with measured ones.", "Spin–orbit coupling is left out, which can move the gradients at and beside Np. In our tests it moved some heavy elements' by next to nothing, and Bi's in Bi₂Se₃ by over half.", "The gradients are those of the magnetic state, whose order, uneven filling of the orbitals or slight distortion can give a site a gradient or an asymmetry that the structure's symmetry forbids.", "The remaining notes are on the crystal's structure and ground state.", "The ground state's moments on neptunium are the spins alone, without the orbital moments that spin–orbit coupling brings. The real moments on neptunium, and their order, may be quite different, or they may vanish.", "With spin–orbit coupling a gap in r²SCAN+U is usually too narrow, so it needn't be nearer the real one than the gap without.", "r²SCAN+U can choose the wrong magnetic order, or give one to a crystal that really has none."], "caution": "The crystal's structure or ground state is in some doubt; see the notes after the results.", "structure": {"cell": {"a": 11.501, "b": 7.557, "c": 5.614, "beta": 99.39}, "sites": [["Rb", "4i", 0.3362, 0, 0.6865], ["Np", "2a", 0, 0, 0], ["O", "4i", 0.1188, 0, 0.2397], ["Cl", "8j", 0.1054, 0.2566, 0.7887]], "relaxed_in": "r²SCAN+U (U = 1 eV on Np)", "starting_structure": "a calculated one, made by putting other elements into a structure from the Materials Project or the Crystallography Open Database and relaxing it with the learned potential PET-OMat"}, "values": {"sites": {"Np": {"isomer_shift_mm_per_s": -45, "quadrupole_coupling_mm_per_s": null}}}, "ground_state": {"method": "r²SCAN+U", "program": "dft", "energy_above_hull_meV_per_atom": 0, "magnetic_order": "ferromagnetic", "kind_of_order_is_decided_in_this_method": false}, "notes_on_the_results": {"notes": ["At Np the calculation gives a quadrupole coupling eQVzz of +178.59 mm/s, from Vzz = +91.3 towards a neighbouring O and η = 0.12, with Vzz in 10²¹ V/m².", "No quadrupole coupling is given as a value, since the f shell may be partly filled, and this calculation can't be relied on for which of its orbitals are filled.", "No hyperfine field is given, since at Np it usually comes mostly from the 5f electrons' orbital moment, which needs spin–orbit coupling.", "The remaining notes are on the crystal's structure and ground state.", "The magnetic order is undecided, since the lowest states are too close to rank with confidence.", "The gap depends on the order: in r²SCAN+U and on the same k-points, another state, with opposed spins and no net moment, has a gap that is 0.07 eV wider.", "The electrons with a U may settle in several states, and this is the lowest that a search found in this cell."]}, "run_times": {"this_property": ["r²SCAN single point (9 atoms, 36 k-points, spin-polarised): 32 s on 4 vCPUs (Intel Xeon).", "r²SCAN single point (9 atoms, 180 k-points, spin-polarised): 18 s on 16 vCPUs (Intel Xeon).", "r²SCAN single point with electric field gradients (9 atoms, 180 k-points, spin-polarised, 800 eV cutoff): 46 s on 16 vCPUs (Intel Xeon).", "Together these used 19 vCPU-minutes."]}}